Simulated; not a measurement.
{"formula": "Ta3W13", "space_group": "Amm2", "property": "plasma frequency and Fermi velocity", "method": {"name": "r²SCAN", "program": "The DFT code and BoltzTraP2 26.3.1", "known_error": "In our tests on 28 metals, its plasma frequencies missed the measured ones by 13% in the median and were mostly too high, most of all in the magnets Fe and FeSn, at 1.7 and 2.6 times the measured."}, "notes": ["BoltzTraP2 interpolated the bands from 6315 irreducible k-points. The sums over the Fermi surface are at 300 K, without spin–orbit coupling. The plasma frequency is Drude's, unscreened. All electrons are taken to have one mean free path λ, which isn't calculated. Correlations that make electrons heavier are left out."], "structure": {"cell": {"a": 6.374, "b": 9.018, "c": 9.025}, "sites": [["Ta", "2a", 0, 0, 0], ["Ta", "4c", 0.2514, 0, 0.2543], ["W", "2a", 0, 0, 0.5055], ["W", "2b", 0.5, 0, 0.0008], ["W", "2b", 0.5, 0, 0.5057], ["W", "4c", 0.2513, 0, 0.7515], ["W", "4d", 0, 0.2479, 0.753], ["W", "4e", 0.5, 0.2476, 0.7531], ["W", "8f", 0.2512, 0.249, 0.5028]], "relaxed_in": "r²SCAN", "starting_structure": "a calculated one from the Alexandria database"}, "values": {"plasma_frequency_eV": 6.0, "rms_fermi_velocity_1e5_m_per_s": 8.15, "resistivity_times_mean_free_path_1e-16_ohm_m2": 12.8, "lowest_plasma_frequency_eV": 5.95, "highest_plasma_frequency_eV": 6.04, "resistivity_times_mean_free_path_along_best_axis_1e-16_ohm_m2": 12.6, "resistivity_times_mean_free_path_along_worst_axis_1e-16_ohm_m2": 13.2}, "ground_state": {"method": "r²SCAN", "program": "dft", "energy_above_hull_meV_per_atom": 11, "magnetic_order": "none"}, "notes_on_the_results": {"notes": ["The plasma frequency is 6.04 eV along a, 6.02 along c and 5.95 along b, with a root mean square of 6.00. On their own k-mesh, these sums have 0.34 states per eV and atom at the Fermi level.", "The resistivity times λ is 12.6 × 10⁻¹⁶ Ω m² along a, 12.8 along c and 13.2 along b, with a harmonic mean of 12.8."]}, "run_times": {"this_property": ["r²SCAN single point with band energies, 21 runs (16 atoms, 180 k-points): from 15 s (bands at 54 k-points) to 87 s (bands at 320 k-points) on 16 vCPUs (AMD EPYC), summing to 23 min.", "BoltzTraP2, band interpolation and Boltzmann transport, 5 runs (16 atoms): from 11 s (15 bands, 54 irreducible k-points) to 37 s (17 bands, 2,321 irreducible k-points) on 4 vCPUs (AMD EPYC), summing to 93 s.", "BoltzTraP2, band interpolation and Boltzmann transport (16 atoms, 17 bands, 6,315 irreducible k-points): 2.4 min on 32 vCPUs (AMD EPYC).", "Together these used 7.4 vCPU-hours."]}}